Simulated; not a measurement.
{"formula": "GaSe", "space_group": "P6_3/mmc", "property": "doping limits", "method": {"name": "r²SCAN+rVV10 supercells of the charged native defects, at one k-point, corrected for their size, and set against HSE06's band edges", "program": "VASP 6.6.1, with our DFT code for the band edges and the permittivity, and pydefect 0.10.1 for the correction", "known_error": "Where two crystals' limits differed by 0.75 eV or more, the one with the lower value had reached the higher measured carrier density in 26 of 26 p-type pairs, mostly against three oxides, and 36 of 47 n-type ones, and in wide gaps the limits can be too hopeful by 0.7 eV or more."}, "notes": ["The limits are from vacancies of Ga and Se; the vacancy of a whole Ga₂ group; interstitial Ga and Se; the antisites Ga on Se and Se on Ga. Net charges are in brackets, with any spin. The elements' usual charges are no guide here, so each is taken with its electrons paired at growing charges of both signs, up to one that is too great for it, and beyond 4 only as far as its ions' full charges lead. Unpaired electrons are tried where one of those states has a level for them. A listed state needn't be the defect's stable one anywhere in the gap, and at a high charge may include carriers that the host traps beside it. A defect that rebuilds its bonds in a way that wasn't calculated may cost less, which would make a limit too hopeful. No group was calculated as an interstitial. The supercell has 56 atoms, and its images lie 9.9 Å apart. There, at one mean-value k-point, away from Γ, VASP relaxed 95 defect structures with PBEsol, and then, with r²SCAN+rVV10, each defect's best at each charge that it held. A relaxation stops, often at its first step in the second functional, once it is predicted to gain under 4 meV more in the first or 8 meV in the second, and that gain is counted. One that runs out of steps may have up to 50 meV left. The size correction (after Kumagai and Oba) uses a static permittivity of 6.0 to 10.3 by axis.", "A limit is the Fermi level at which the first of these native defects costs nothing, and says nothing of whether a dopant dissolves or is shallow.", "The remaining notes are on the crystal's structure and ground state.", "The gap in r²SCAN+rVV10 is typically 20 to 30% too narrow, by our tests."], "structure": {"cell": {"a": 3.754, "c": 16.115}, "sites": [["Ga", "4f", "1/3", "2/3", 0.1745], ["Se", "4f", "1/3", "2/3", 0.6027]], "relaxed_in": "r²SCAN+rVV10", "starting_structure": "a measured one from the Crystallography Open Database"}, "values": {"host_band_gap_eV": 1.88, "p_type_limit_above_valence_band_eV": -0.62, "n_type_limit_below_conduction_band_eV": null, "growth_for_these_limits": "the best for each doping"}, "ground_state": {"method": "r²SCAN+rVV10", "program": "our DFT code", "energy_above_hull_meV_per_atom": 0, "magnetic_order": "none"}, "notes_on_the_results": {"notes": ["Aligned by the mean electrostatic potential, HSE06's valence-band top lies 0.19 eV below r²SCAN+rVV10's, and its conduction-band bottom 0.26 eV above r²SCAN+rVV10's, whose gap is 1.44 eV with the supercell's settings. The chemical potentials are bounded by the crystal's competing phases, calculated in our DFT code with r²SCAN+rVV10 at 0 K. Any lower form of its own formula is ignored.", "p-type limit: −0.62 eV, counted from the valence-band top into the gap, and so inside the band. Only with the Fermi level there would interstitial Ga (3+) cost nothing. This is in the growth that favours p-type doping most, with chemical potentials, counted from the elements at 0 K, of −0.60 eV for Ga and −0.75 eV for Se, in equilibrium with solid Ga₇Se₁₀ (structure by analogy). The limit depends on how stable solid Ga₇Se₁₀ really is, for which only a predicted structure was used.", "In that growth, with the Fermi level at the valence-band top, the formation energies, in the order in which the donors would pin it, are 1.86 eV for interstitial Ga (3+), 1.49 eV for interstitial Ga (2+, spin 1/2), 3.31 eV for Ga on Se (3+), 1.20 eV for interstitial Ga (+), 5.07 eV for interstitial Se (4+), 4.18 eV for interstitial Se (3+, spin 1/2), 2.84 eV for interstitial Se (2+), 3.02 eV for the Se vacancy (2+), 3.30 eV for Ga on Se (2+, spin 1/2), 2.73 eV for the Se vacancy (+, spin 1/2), 2.99 eV for the Ga vacancy (+), 3.10 eV for interstitial Se (+, spin 1/2), 3.11 eV for Se on Ga (+) and 3.27 eV for Ga on Se (+). Where a defect costs more at a greater charge, by these energies it never takes that charge with the Fermi level in the gap. Interstitial Ga (3+) has 6 Se at 2.74 to 2.77 Å.", "n-type limit: not settled, since the whole cell rearranged around interstitial Ga (3−), which might pin first. The structures that did settle put it at −0.23 eV or more, counted from the conduction-band bottom into the gap. Only with the Fermi level at that value would the Ga vacancy (3−) and Ga on Se (3−) cost nothing. This is with chemical potentials, counted from the elements at 0 K, of −0.10 eV for Ga and −1.26 eV for Se.", "In that growth, with the Fermi level at the conduction-band bottom, the formation energies, in the order in which the acceptors would pin it, are 0.70 eV for the Ga vacancy (3−), 0.70 eV for Ga on Se (3−), 0.64 eV for the Se vacancy (2−), 0.80 eV for Ga on Se (2−, spin 1/2), 1.66 eV for the Ga₂ vacancy (4−), 0.89 eV for the Ga vacancy (2−, spin 1/2), 1.89 eV for Se on Ga (3−), 2.08 eV for the Ga₂ vacancy (3−, spin 1/2), 0.90 eV for Ga on Se (−), 1.04 eV for the Se vacancy (−, spin 1/2), 2.09 eV for Se on Ga (2−, spin 1/2), 1.13 eV for the Ga vacancy (−), 2.85 eV for interstitial Se (2−), 2.86 eV for the Ga₂ vacancy (2−), 2.05 eV for interstitial Ga (−), 2.51 eV for Se on Ga (−), 3.46 eV for interstitial Se (−, spin 1/2) and 4.07 eV for the Ga₂ vacancy (−, spin 1/2). Around the Ga vacancy (3−), one Ga atom nearby moves 1.1 Å, to lie between two empty sites, and then has 6 Se at 2.99 to 3.30 Å.", "The Ga vacancy (3+), the Ga vacancy (2+), the Ga vacancy (4+), the Se vacancy (4+), the Se vacancy (3+), the Ga₂ vacancy (2+), the Ga₂ vacancy (+), Ga on Se (5+), Ga on Se (4+), Se on Ga (3+) and Se on Ga (2+) are left out, since each doesn't hold that charge here, and takes electrons from the valence band or from distant atoms. The Se vacancy (4−), the Se vacancy (3−), the Ga₂ vacancy (6−), the Ga₂ vacancy (5−), interstitial Se (4−), interstitial Se (3−), Se on Ga (5−) and Se on Ga (4−) are left out, since each doesn't hold that charge here, and gives electrons to the conduction band or to distant atoms. Whether a defect holds a charge was tested only in PBEsol or r²SCAN, so a state that is left out might be held with the Fermi level between r²SCAN's band edge and HSE06's. The p-type limit lies beyond r²SCAN's own band edge, so such a state could pin the Fermi level sooner. A hole or an electron in a wide orbital that is made of a band's own states is taken to move with that band's edge from r²SCAN to HSE06. The formation energies above include that change, which is 0.37 eV for the Ga vacancy (+), 0.19 eV for the Se vacancy (+, spin 1/2), 0.37 eV for interstitial Ga (3+), 0.19 eV for interstitial Ga (2+, spin 1/2), 0.37 eV for interstitial Se (4+) and 0.19 eV for interstitial Se (3+, spin 1/2)."]}, "run_times": {"this_property": ["Our DFT code, r²SCAN single point, 2 runs (8 atoms): 7 s (72 k-points) and 7 s (300 k-points) on 4 vCPUs (AMD EPYC).", "Our DFT code, r²SCAN single point with band energies, 3 runs (8 atoms): from 6 s (72 k-points, bands at 8 k-points) to 11 s (72 k-points, bands at 56 k-points) on 4 vCPUs (AMD EPYC), summing to 23 s.", "Our DFT code, HSE06 single point with band energies (8 atoms, 98 k-points, bands at 3 k-points): 51 s on 16 vCPUs (AMD EPYC).", "Our DFT code, r²SCAN DFPT Γ-point phonons, permittivity and Born charges with their ground state (8 atoms, 128 k-points, 432-point k-mesh for the density and further k-points of its own for the field's response): 32 s on 16 vCPUs (AMD EPYC).", "pydefect, finite-size charge corrections, 130 runs: 2 to 4 s each on 4 vCPUs, summing to 5.8 min.", "Its runs, timed or not, include those on the perfect crystal, and any on an element, but not those behind its hull of competing phases."]}}